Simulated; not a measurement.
{"property": "core-level binding energies and their shifts (XPS)", "surface": "Ru(0001), with a quarter layer of O in hcp hollows (2×2)", "species": "SiMe3(OH) (hydroxytrimethylsilane), adsorbed whole. Its O is bonded to 1 Ru of the surface. It donates 1 hydrogen bond.", "structure_from": "r²SCAN+rVV10 in our DFT code relaxed it, after a search with a learned potential. It's the lowest structure found in which the adsorbate stays whole, and its reactions, which may lead lower, weren't searched for. In that functional it lies at -1.33 eV from the clean slab and the free adsorbate.", "series": ["Core levels after adsorption of trimethylsilyl compounds, Me3SiX, on Ru(0001), with a quarter layer of O in hcp hollows (2×2), changing the group X", "Core levels after adsorption of SiMe3(OH) on the metals, nitrides and oxides that meet in selective deposition, changing the surface", "Core levels after adsorption of SiMe3(OH) on Ru(0001), changing how the surface is ended"], "slab": "The slab was cut from the bulk crystal, with 4 atomic layers. The lowest 2 are held at the bulk's places. Here its cell has 64 Ru, 5 O, Si, 3 C and 10 H in all, on 1.01 nm², which makes 0.99 of the added species per nm².", "definition": "A binding energy is the energy that takes one electron out of that atom's core shell, with the other electrons relaxed and the nuclei held, as in the main line of an X-ray photoelectron spectrum (XPS). It counts from the Fermi level. For a shift from a gas, the clean face's work function is added. A shift is this line less the other, so that a positive one is a higher binding energy. Its initial-state part is the change in the depth of the shell's Kohn–Sham level without a hole, and its final-state part is the rest, which is negative where the hole is better screened. Satellites, multiplets and vibrations are left out.", "method": "Plane-wave PAW DFT in VASP 6.6.1, in r²SCAN, RPBE and PBEsol, all on that one structure, with a cutoff of 450 eV, real-space projectors, Gaussian smearing of 0.15 eV, a shifted 3×3 mesh, and the Coulomb kernel cut off across the vacuum. The PAW files are Ru, O, Si_GW, C and H. Each energy is the difference of two self-consistent total energies, with and without the hole (ΔSCF). The hole is spherical and has no spin, and the rest of the core is frozen. The runs have no spin. The electron goes to the Fermi level. Our own classical correction, for a charge and its mirror image with the calculated dipole, takes out the repulsion of the hole's periodic images. Charges are Bader's, from critic2, and count the hole's own. They're only a rough guide to a shift, since a hole makes its atom's basin swell, and the border between two atoms of one element moves easily. So a species' gain of Bader electrons overstates what the hole draws from the slab, most of all where its atom is bonded to the surface. A bond here is a distance within about 0.4 Å of the sum of two covalent radii.", "scale": "The calculation gives only differences, so each functional is made to match one measured line of each element, which no shift depends on: Si 2p3/2 at 107.1 eV in SiH4 gas (our estimate from the 107.3 eV that Ozaki et al., 2016 give for Si 2p, which we take for the doublet's centre); O 1s at 539.9 eV in H2O gas (as given by Ozaki et al., 2016); C 1s at 290.84 eV in CH4 gas (as given by Wang and Chong, 2025); Ru 3d5/2 at 280 eV from the Fermi level in ruthenium (as given by the X-Ray Data Booklet).", "known_errors": "Our lab check was on faces of metals, clean and with atoms or small molecules. r²SCAN missed 19 measured shifts of the substrate's own top atoms by 0.07 eV on average, or 20% of their mean size (RPBE by 0.06 eV and PBEsol by 0.06 eV), and by 0.1 at most, and had the right sign in 15 of the 15 of 0.2 eV or more. It missed 34 binding energies by 0.20 eV on average, or 0.05% (RPBE by 0.26 eV and PBEsol by 0.27 eV), and by 0.7 at most. In a change of those from one species or surface to another it missed by 0.29 eV, or 23% of the changes' mean size. That met our own marks. It had no case like this one, with such a species on this sort of substrate, so these values' errors may be larger. On the molecules by which we chose the PAW files, r²SCAN's shifts differed on average from those of all-electron PySCF, whose whole core relaxes, by 0.18 eV for Si (7%; 6 molecules; 0.11 eV in the final-state part alone), 0.03 eV for O (2%; 8 molecules; 0.05 eV in the final-state part alone), 0.05 eV for C (1%; 10 molecules; 0.03 eV in the final-state part alone) and 0.34 eV for Ru (5%; 3 molecules; 0.07 eV in the final-state part alone). In tests on Al, Cu or Ru, a line moved by 0.02 eV on average and 0.07 at most with the holes twice as far apart, at the same coverage (6 holes, in PBEsol); by 0.01 eV on average and 0.02 at most with a finer k-mesh (6 holes, in PBEsol); by 0.04 eV on average and 0.14 at most with a cutoff of 600 eV and exact projectors (6 holes, in r²SCAN). At the top of a tall species the holes' distance moved one by 0.11 eV. No thicker slab of a metal was tested. No shift of a surface species from a free molecule was checked against measurements, and such a one also has the error of the face's vacuum level. The lines are for this coverage, and include the field of the species in the other cells. In three PBEsol tests outside metals, a quarter of the coverage moved a line by 0.14 to 0.37 eV, or 14 to 27% of the species' change to the vacuum level. A line also depends on its structure: bonds 0.02 Å shorter moved one molecule's Hf 4f by 0.22 eV.", "substrate": {"about": "Its own lines are of a hole in a supercell of 96 atoms of the bulk crystal, at the slab's calculated lattice. The scales' crystals have lattices of their own, so even a pure metal's line can differ a little from the one that sets its scale.", "binding_energy_eV": {"Ru 3d5/2": {"r²SCAN": 279.99, "RPBE": 280.0, "PBEsol": 279.99}}, "clean_face's_work_function_eV": {"r²SCAN": 5.21, "RPBE": 5.02, "PBEsol": 5.3}, "work_function_with_the_species_in_r²SCAN_eV": 4.26}, "lines": [{"line": "Si 2p3/2", "atom": "Si1", "which_is": "Si in SiMe3(OH), bonded to O and 3 C", "atoms_like_it_with_itself": 1, "bond_lengths_ang": {"O": [1.7], "C": [1.85, 1.86, 1.86]}, "height_over_the_clean_face's_outermost_heavy_atom_ang": 2.5, "doubt": "With a hole in every cell the work function is under 2 eV, so the species probably draws too many electrons. In one such test, putting the holes twice as far apart cut those by 30%, and the line by 0.11 eV.", "binding_energy_eV": {"r²SCAN": 101.11, "RPBE": 101.14, "PBEsol": 101.0}, "shifts": [{"from": "free SiMe3(OH)'s Si bonded to O and 3 C", "eV": {"r²SCAN": -0.15, "RPBE": -0.23, "PBEsol": -0.15}, "initial-state_part_in_r²SCAN_eV": 1.42, "final-state_part_in_r²SCAN_eV": -1.57}], "in_r²SCAN": {"bader_charge_without_and_with_the_hole_e": [2.88, 2.2], "species'_gain_of_bader_electrons_with_the_hole": 0.26, "correction_for_the_hole's_images_already_included_eV": -0.26}}, {"line": "O 1s", "atom": "O2", "which_is": "O in SiMe3(OH), bonded to H and Si, and to Ru of the surface", "atoms_like_it_with_itself": 1, "bond_lengths_ang": {"H": [0.97], "Si": [1.7], "surface Ru": [2.22]}, "hydrogen_bonds": ["donated to O, 2.04 Å from the H"], "height_over_the_clean_face's_outermost_heavy_atom_ang": 1.0, "binding_energy_eV": {"r²SCAN": 532.36, "RPBE": 532.31, "PBEsol": 532.32}, "shifts": [{"from": "free SiMe3(OH)'s O bonded to H and Si", "eV": {"r²SCAN": -0.57, "RPBE": -0.7, "PBEsol": -0.52}, "initial-state_part_in_r²SCAN_eV": 2.19, "final-state_part_in_r²SCAN_eV": -2.76}], "in_r²SCAN": {"bader_charge_without_and_with_the_hole_e": [-1.43, -0.93], "species'_gain_of_bader_electrons_with_the_hole": 0.29, "correction_for_the_hole's_images_already_included_eV": -0.08}}, {"line": "C 1s", "atom": "C3", "which_is": "C in SiMe3(OH), bonded to 3 H and Si", "atoms_like_it_with_itself": 3, "bond_lengths_ang": {"H": [1.09, 1.09, 1.09], "Si": [1.85]}, "height_over_the_clean_face's_outermost_heavy_atom_ang": 2.4, "doubt": "With a hole in every cell the work function is under 2 eV, so the species probably draws too many electrons. In one such test, putting the holes twice as far apart cut those by 30%, and the line by 0.11 eV.", "binding_energy_eV": {"r²SCAN": 284.02, "RPBE": 284.13, "PBEsol": 283.99}, "shifts": [{"from": "free SiMe3(OH)'s C bonded to 3 H and Si", "eV": {"r²SCAN": -0.63, "RPBE": -0.68, "PBEsol": -0.62}, "initial-state_part_in_r²SCAN_eV": 1.06, "final-state_part_in_r²SCAN_eV": -1.69}], "in_r²SCAN": {"bader_charge_without_and_with_the_hole_e": [-0.77, -1.44], "species'_gain_of_bader_electrons_with_the_hole": 0.22, "range_of_the_like_atoms'_initial-state_shifts_from_this_one_eV": [-0.06, 0.08], "correction_for_the_hole's_images_already_included_eV": -0.22}}, {"line": "Ru 3d5/2", "atom": "Ru4", "which_is": "surface Ru bonded to 9 Ru, and to O of the species", "atoms_like_it_with_itself": 1, "bond_lengths_ang": {"Ru": "2.57 to 2.72", "species O": [2.22]}, "height_over_the_clean_face's_outermost_heavy_atom_ang": -1.2, "binding_energy_eV": {"r²SCAN": 279.7, "RPBE": 279.71, "PBEsol": 279.75}, "shifts": [{"from": "the substrate's own line", "eV": {"r²SCAN": -0.3, "RPBE": -0.28, "PBEsol": -0.24}, "initial-state_part_in_r²SCAN_eV": -0.25, "final-state_part_in_r²SCAN_eV": -0.05}], "in_r²SCAN": {"bader_charge_without_and_with_the_hole_e": [0.15, -0.14], "correction_for_the_hole's_images_already_included_eV": 0.0}}], "agreement_of_the_functionals": {"shifts_whose_sign_they_agree_on": 4, "shifts_whose_sign_they_disagree_on": 0, "their_mean_span": "0.09 eV, or 23% of the shifts' mean size"}, "clean_face's_top_atoms'_binding_energies_in_r²SCAN_eV": ["O bonded to 3 Ru, 0.0 Å deep: 530.12", "Ru bonded to O and 9 Ru, 1.1 Å deep: 280.10", "Ru bonded to 9 Ru, 1.2 Å deep: 279.49", "Ru bonded to 12 Ru, 3.2 Å deep: 280.20"], "structure": {"about": "In Å, with z along the outward normal. The atoms with lines are numbered, and the rest of the species and the slab's nearest atoms follow.", "cell_ang": [[10.788, 0.0, 0.0], [-5.394, 9.343, 0.0], [0.0, 0.0, 23.0]], "atoms": ["Si1 0.00 0.00 0.00", "O2 -0.35 0.70 -1.51", "C3 -0.30 -1.82 -0.14", "Ru4 -0.32 0.39 -3.71", "C 1.76 0.42 0.43", "H 2.01 0.06 1.43", "H 1.93 1.50 0.41", "H 2.45 -0.05 -0.28", "H -1.29 -2.03 -0.53", "H -0.22 -2.28 0.85", "H 0.44 -2.31 -0.79", "C -1.20 0.81 1.17", "H -1.05 0.45 2.19", "H -1.08 1.89 1.18", "H -2.23 0.58 0.88", "H -0.41 1.67 -1.47", "O -0.31 3.44 -2.49", "O 2.38 -1.18 -2.52", "Ru 1.06 1.16 -5.75", "Ru -0.31 -1.21 -5.74", "Ru -1.69 1.16 -5.75", "Ru 1.13 2.67 -3.67", "Ru -3.03 0.46 -3.66", "Ru -1.75 2.68 -3.68", "Ru 2.40 0.46 -3.67", "Ru -1.59 -2.02 -3.66", "Ru 0.96 -2.01 -3.67", "O -3.01 -1.18 -2.52", "Ru -0.32 -4.21 -3.66"]}, "run_times": ["the ground state of a slab in VASP, in PBEsol and then RPBE and then r²SCAN (83 atoms): 1,860 s on 16 vCPUs (Intel Xeon).", "a core hole of a slab in VASP, in PBEsol and then RPBE and then r²SCAN, 4 runs (83 atoms): 1,549 to 2,788 s each on 16 vCPUs (Intel Xeon)."]}